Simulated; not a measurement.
{"material": "amorphous Sn₇₇Mg₁₆Zn₇ oxide", "family": "amorphous oxide semiconductors", "design": {"base": "Sn", "second": "Mg", "second_percent": 16, "third": "Zn", "third_percent": 7, "fourth": null, "fourth_percent": 0}, "nominal_atomic_percent": {"Mg": 5.78, "O": 63.9, "Sn": 27.8, "Zn": 2.53}, "method": "The learned potential PET-MAD-S 1.6 cooled 6 melts of about 101 atoms (starting temperature 3200 to 4000 K) at 70 to 88 K/ps, with its pressure corrected to DFT's, to 45% of their starting temperature, and then to 300 K in a few ps. r²SCAN+rVV10 then relaxed each glass's atoms and volume at 0 K. Springs kept the hot anions from pairing. So fast a quench leaves more disorder than a real glass has, and the composition may really crystallise or unmix. VASP then calculated the cells in r²SCAN+rVV10 at one k-point, without spin. A cell counts as relaxed if no force is over 0.15 eV/Å. A learned potential proposes how the ions follow a strain or a field, and directions in which it slides are pinned. That can leave one cell's modulus a fifth too high. The moduli are Voigt's averages, an upper bound. Neighbours are counted within 1.32 times the cation's usual distance to its three nearest anions, and their means are over the cations. The mean bond length averages each kind of bond's median. The formation energy is from the elements' crystals and molecules, whose runs had their own cutoff and k-meshes, with no correction. The electrons' responses are plain r²SCAN's. ε∞ is from our DFT code, by perturbation theory on a 3×3×3 mesh, with the cells as VASP had relaxed them. The ions' part of κ is VASP's, with Born charges from a finite field at one k-point. The spectrum is VASP's, of independent electrons on a 3×3×3 mesh, with the empty bands raised by HSE06's shift. Tauc's line is fitted where α is 30,000 to 200,000 per cm, and no gap is given where it ends well below the cells' lowest transitions. The index is at 633 nm, from our DFT code's ε∞, with that spectrum's dispersion.", "check_against_measurements": {"summary": "Against measurements on dense films and bulk glasses of oxides and oxynitrides, this method's mean error, and its root-mean-square error in a change, were: density 1% low and 5% (45 cases); Young's modulus 18% low and 21% (29 cases); index 1% high and 3% (34 cases); dielectric constant κ 3% low and 37% (76 cases); Tauc gap 13% low and 23% (31 cases, and 1 with no value). Over amorphous materials of all sorts, they were 1% high and 2% for 50 bond lengths, and 1% high and 13% for 53 coordination numbers. No formation energy or thermal conductivity was compared. Those cases had ε∞ from VASP's finite field at one k-point, so the index and κ with our DFT code's ε∞ haven't been compared with measurements.", "properties": {"density": {"bar": "met", "least_change_taken_as_resolved": "12%"}, "Young's modulus": {"bar": "missed, with an error in a change of 21% (23% among films), against a bar of 11% and 64% for predicting no change", "least_change_taken_as_resolved": "26%"}, "refractive index": {"bar": "missed, with an error in a change of 4.1% among films, against a bar of 3.5% and 19% for predicting no change", "least_change_taken_as_resolved": "7%"}, "dielectric constant κ": {"bar": "missed, with an error in a change of 37% (45% among films), against a bar of 15% and 90% for predicting no change", "least_change_taken_as_resolved": "57%"}, "mean bond length": {"bar": "missed, with an error in a change of 2.7% among films, against a bar of 2% and 22% for predicting no change", "least_change_taken_as_resolved": "4%"}, "mean coordination number": {"bar": "missed, with an error in a change of 13% (15% among films), against a bar of 10% and 69% for predicting no change", "least_change_taken_as_resolved": "17%"}}}, "density_g_per_cm3": {"mean": 6.118, "standard_error": 0.063, "cells": 6}, "youngs_modulus_gpa": {"mean": 124.007, "standard_error": 6.098, "cells": 6}, "refractive_index": {"mean": 2.079, "standard_error": 0.011, "cells": 4}, "static_dielectric_constant": {"mean": 14.83, "standard_error": 0.715, "cells": 4}, "mean_coordination": {"mean": 5.642, "standard_error": 0.054, "cells": 6}, "mean_bond_length_angstrom": {"mean": 2.064, "standard_error": 0.003, "cells": 6}, "formation_energy_ev_per_atom": {"mean": -1.872, "standard_error": 0.009, "cells": 6}, "reuss_lower_bound_on_youngs_modulus_gpa": 114.636, "neighbours": {"Mg": {"O": {"number": 5.229, "median_distance_angstrom": 2.059}}, "O": {"Mg": {"number": 0.474, "median_distance_angstrom": 2.059}, "Sn": {"number": 2.539, "median_distance_angstrom": 2.068}, "Zn": {"number": 0.174, "median_distance_angstrom": 2.017}}, "Sn": {"O": {"number": 5.833, "median_distance_angstrom": 2.068}}, "Zn": {"O": {"number": 4.467, "median_distance_angstrom": 2.017}}}, "notes_on_the_results": {"remarks": ["HSE06's highest filled and lowest empty levels at Γ, which may be a defect's, lie 2.55, 2.42, 2.26, 2.51 eV apart in the cells. It puts the six levels on each side of the gap 1.14 eV further apart, on average, than r²SCAN does.", "No Tauc gap is given, since the fitted line ends below the cells' lowest transitions.", "The cells' own indices are 2.085, 2.064, 2.107, 2.059, and those cells' mean density is 6.156 g/cm³."]}, "run_times": ["r²SCAN response to a field in our DFT code, 4 runs (100 to 102 atoms): 26 to 33 s each on one H100."]}